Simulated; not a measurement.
{"formula": "MnNi4Pd", "space_group": "F-43m", "property": "magnetic ground state among collinear orders", "method": {"name": "r²SCAN", "program": "dft", "known_error": "On metals of V to Ni other than oxides and halides in our tests, it told rightly whether a magnet has a net moment or is an antiferromagnet in 82 of 96, made strong magnets' net moments 14% too large on average, and gave moments to 13 of 22 that have no magnetic order. Its competing phases and elements may have used any of our builds. Put on one zero, their energies agreed within 0.13 meV per atom in nine of ten, but about one magnetic run in fifty ended in another state."}, "notes": ["The moments are spins alone, and a site's is that within a sphere whose radius is about 0.4 of its atom's shortest bond.", "Moments that are too large can reverse the polarisation's sign, as they do in iron.", "In our tests r²SCAN made most magnetic metals' net moments too large, a few by over half. A weak moment can be several times too large, and even a large one may not be real."], "caution": "Some of these results are doubtful; see the notes after them.", "structure": {"cell": {"a": 6.611}, "sites": [["Mn", "4a", 0, 0, 0], ["Ni", "16e", 0.6246, 0.6246, 0.6246], ["Pd", "4c", 0.25, 0.25, 0.25]], "relaxed_in": "r²SCAN", "starting_structure": "a calculated one from the Alexandria database"}, "values": {"magnetic_order": "ferromagnetic", "kind_of_order_is_decided_in_this_method": true, "net_moment_μB_per_formula_unit": 6.61, "magnetisation_T": 1.07, "site_moments_μB": {"Mn": 4.0, "Ni": 0.68, "Pd": 0.12}, "spin_polarisation_at_fermi_level_percent": -68, "list_of_orders": [{"order": "parallel spins", "energy_meV_per_magnetic_atom": 0}, {"order": "spins opposed in 1/4 of the Mn–Mn pairs at 4.67 Å and half at 6.61 Å", "energy_meV_per_magnetic_atom": 16.2}, {"order": "spins opposed in 2/3 of the Mn–Mn pairs at 4.67 Å and none at 6.61 Å", "energy_meV_per_magnetic_atom": 30}, {"order": "spins opposed in half of the Mn–Mn pairs at 4.67 Å and all at 6.61 Å", "energy_meV_per_magnetic_atom": 31}]}, "ground_state": {"method": "r²SCAN", "program": "dft", "energy_above_hull_meV_per_atom": 105}, "notes_on_the_results": {"notes": ["By their coarse meshes of k-points, the list's energies can be several meV off.", "The polarisation is averaged over about 0.1 eV, and is negative since it favours the minority spin.", "This is the lowest state found from six collinear starts. The list's distances and energies, per Mn or Ni atom, are from rougher runs with fewer k-points, on the structure relaxed from parallel spins. With the two compared states relaxed and with the full k-points, the best other state of short period (spins opposed in half of the pairs at 4.67 Å and all at 6.61 Å) lies 27 meV per Mn or Ni atom higher. An order that turns over less often, as with two layers up and two down, or unevenly, as with one spin in four, lies closer to parallel spins, at +16.2 meV per Mn or Ni atom in the rougher runs, but isn't counted as the best other state. The list leaves out further states, from +41 up."]}}